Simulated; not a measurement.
{"formula": "SrHfS3", "space_group": "Pnma", "property": "band gap under pressure", "method": {"name": "r²SCAN, from cells of slightly less and more volume with the shape and atoms relaxed, at 0 K", "program": "dft", "known_error": "In our tests of r²SCAN on nine mostly stiff crystals without moments, the gap's dE/d ln V was on average 1.0 eV from the measured one and its dE/dP 7 meV per GPa, though a soft crystal's error per GPa can be many times that."}, "notes": ["The slopes leave out spin–orbit coupling, which can change them.", "The remaining notes are on the crystal's structure and ground state.", "A crystal with this formula and space group has been made, but this one began from another, predicted structure, and needn't have the same arrangement of atoms."], "structure": {"cell": {"a": 8.609, "b": 3.805, "c": 13.92}, "sites": [["Sr", "4c", 0.0616, 0.25, 0.1795], ["Hf", "4c", 0.3287, 0.25, 0.944], ["S", "4c", 0.2104, 0.25, 0.7853], ["S", "4c", 0.3354, 0.25, 0.5134], ["S", "4c", 0.4855, 0.25, 0.1048]], "relaxed_in": "r²SCAN", "starting_structure": "a calculated one from the Open Quantum Materials Database"}, "values": {"gap_slope_with_pressure_meV_per_GPa": -68.3, "gap_slope_with_log_volume_eV": 3.92, "least_direct_gap_slope_with_log_volume_eV": 3.92, "hydrostatic_bulk_modulus_GPa": 57.5}, "ground_state": {"method": "r²SCAN", "program": "dft", "energy_above_hull_meV_per_atom": 0, "band_gap_eV": 1.02, "band_gap_with_spin_orbit_eV": 1.02, "magnetic_order": "none"}, "notes_on_the_results": {"notes": ["With 2% less and more volume (steps of 0.02 in ln V), and the shape and atoms relaxed, the pressure changes by +1.20 and −1.10 GPa, which is a bulk modulus of 57.5 GPa. Each 1% of volume changes a by 0.51%, b by 0.22% and c by 0.27%.", "The r²SCAN gap changes by −77 meV when squeezed and by +80 meV when stretched, so dE/d ln V is 3.92 eV and dE/dP is −68.3 meV per GPa.", "The gap stays direct, so the least direct gap has nearly the same slope.", "The remaining notes are on the crystal's structure and ground state.", "At its size, the gap in r²SCAN is typically 20 to 40% too narrow, by our tests, and can be under half the real one."]}, "run_times": {"this_property": ["r²SCAN relaxation in a fixed cell, 8 runs (20 atoms, 84 k-points): from 15 s (3 steps) to 32 s (5 steps) on 16 vCPUs, summing to 3.0 min.", "r²SCAN single point with band energies, 3 runs (20 atoms, bands at 26 k-points): from 11 s (60 k-points) to 13 s (20 k-points) on 16 vCPUs (AMD EPYC), summing to 35 s.", "Together these used 57 vCPU-minutes."]}}